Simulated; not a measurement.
{"film": "amorphous In–Ga oxide (In:Ga = 1:1)", "defect": "an oxygen vacancy", "method": "Plane-wave PAW DFT in VASP 6.6.1, with the potentials In_d, Ga_d_GW, Zn, O and H, at 450 eV, in a periodic amorphous cell of about 72 metal atoms, made self-consistent at the one k-point (¼, ¼, ¼). Each run begins with a rough one in PBEsol, which in a charged cell gives a BRMIX warning, as it starts from neutral atoms. Every run is a single point at a structure that r²SCAN relaxed in our DFT code, in a cell that a learned potential had quenched. A defect's structure is a minimum from a search about one site. It needn't be the lowest there, nor its charge the stable one. The cell has one defect for about 100 O, and a uniform background cancels any charge. Its O are matched to the perfect film's by the least movement, which also names any vacant site, and a distance from the defect is from the nearest of that site and its H. The O K edge is the absorption of X-rays by one O's 1s electron, in the dipole approximation, as the mean of three polarisations. The cell is made self-consistent, without spin, with a whole 1s electron or half of one taken from that O and from the cell, in the meta-GGA r²SCAN or LAK. With that density held, the empty levels are found at four special k-points. A line's energy is its level, plus the cost in total energy of the whole hole in the same functional, plus one constant for each method, which puts crystalline ZnO's highest peak at 537.6 eV, the median of seven published spectra, which span 1.1 eV. Lines are Gaussians, 1 eV wide at half height, and there are no vibrations or excitations of a second electron. Everything is for 528 to 548 eV. The edge is where the cross-section first reaches 0.25 Mb, the mean energy is weighted by it, and a peak is a maximum that stands out by 3% of the highest. An initial-state shift is the depth of r²SCAN's 1s level with no hole, less the mean in the perfect cell. For that, the levels of the half of the atoms that lie furthest from the defect are aligned with the perfect cell's. The O is the hydroxyl's, or at a vacancy the one within 4 Å whose level the vacancy changes most, up or down. It's compared with the O at the same site of the perfect film. A film's spectrum would be the mean over all its O. In, Ga and Zn count as bonded to O within 2.65, 2.35 and 2.5 Å, and to H within 2.45, 2.2 and 2.25, and H to O within 1.3.", "film's_making": "The film is modelled by 8 cubic, periodic and stoichiometric cells of 180 atoms, with no surface and no hydrogen of their own. A learned potential cooled each from a melt, at 10 K/ps from 1,900 to 700 K, at no pressure. r²SCAN relaxed the cells to zero pressure, though a cube keeps a shear stress of about 1 GPa, and aged them: it put a vacancy (neutral, and +2) or a proton at each O, or a hydride beside each metal atom, relaxed, undid that and relaxed again, and kept any form that was over 0.04 eV lower with no O–O or metal–metal bond. A wider search can still find lower ones. A sputtered or ALD film isn't made so, and its structure may differ.", "known_errors": "At three sites in r²SCAN with a whole hole, a 3×3×3 mesh in place of the four k-points changed the cross-section by 1% on average, and moved the edge and peaks by at most 0.1 eV, though a faint peak can come or go. No larger cell was tried, and no second code has repeated a spectrum.", "lab_check": "Six measured peaks of crystalline β-Ga₂O₃, In₂O₃ and Mg(OH)₂ were compared with our nearest ones. On the scale that we had fixed beforehand, from the highest peaks of ZnO and MgO, r²SCAN's with a whole hole were 1.0 eV off on average, or 30% of the peaks' spacing, which misses our bar of 15%. That matched different peaks of MgO, so after seeing the spectra we set the scale here on ZnO alone. On it the miss is 0.5 eV (15%) with a whole hole in either functional, which is no fresh test. Half a hole does as well on the oxides, but gives no separate first peak in the hydroxide. The heights weren't checked, and we found no measured spectrum of a film like these or of a defect.", "series": "O K edges: oxygen vacancies in amorphous In–Ga oxide (In:Ga = 1:1)", "cell": {"name": "cell 2, site 105", "atoms_with_no_defect": "In36 Ga36 O108", "side_Å": 13.21, "film's_density_g/cm³": 6.02}, "charge": "0", "metals_about_the_vacant_site_in_the_perfect_film": "InGa2", "atoms_within_4_Å_of_the_defect_or_described_below,_by_their_numbers_in_this_cell,_xyz_in_Å": "the vacant site: 0.00 0.00 0.00; Ga 52: -0.19 -1.18 -1.07; In 4: 1.62 -1.28 0.73; O 140: -2.01 -1.00 -1.37; O 101: 0.11 2.07 -2.03; Ga 65: -1.03 2.78 -0.81; O 161: 0.31 -1.02 -2.90; O 177: -0.46 3.04 0.90; O 150: 0.12 -3.12 -0.77; O 112: 0.46 -2.55 2.04; O 114: 2.52 2.12 1.14; O 152: -2.71 2.08 -0.74; O 78: 2.77 -0.34 2.19; O 72: 3.26 -1.02 -1.14; Ga 71: 0.99 2.97 2.01; O 166: -2.67 0.84 2.54; In 23: -3.57 0.29 -1.20", "about_this_form": ["The perfect film here is a lower form of the cell, to which the search for this defect led."], "O": "atom 101", "is": "the most changed O within 4 Å", "neighbours_(and_how_many_O_each_metal_has)": "Ga at 1.81 Å (4 O), In at 2.06 Å (6 O), In at 2.30 Å (6 O)", "from_the_defect_Å": 2.9, "in_the_perfect_film": "Ga at 1.84 Å (4 O), In at 2.03 Å (5 O), In at 2.21 Å (6 O)", "moved_from_there_Å": 0.11, "initial-state_shift_in_r²SCAN_eV": 0.07, "of_which_the_change_from_the_perfect_film_eV": 0.35, "absorption_in_the_perfect_film": {"cross-section_in_Mb_at_every_0.5_eV_from_528_eV": {"r²SCAN, whole hole": "0.00 0.00 0.00 0.00 0.00 0.02 0.06 0.16 0.33 0.53 0.70 0.79 0.79 0.80 0.94 0.99 0.98 0.94 0.79 0.70 0.68 0.68 0.70 0.63 0.49 0.39 0.34 0.32 0.30 0.28 0.28 0.31 0.36 0.40 0.41 0.36 0.29 0.28 0.31 0.34 0.34", "r²SCAN, half a hole": "0.00 0.00 0.00 0.00 0.01 0.04 0.08 0.15 0.30 0.51 0.63 0.70 0.74 0.80 0.89 0.99 1.11 1.11 0.97 0.87 0.93 1.02 1.01 0.85 0.64 0.51 0.46 0.41 0.37 0.34 0.35 0.41 0.48 0.51 0.45 0.35 0.31 0.34 0.36 0.37 0.38", "LAK, whole hole": "0.00 0.00 0.00 0.00 0.00 0.02 0.07 0.18 0.33 0.51 0.68 0.78 0.81 0.85 1.03 1.06 1.00 0.87 0.72 0.65 0.63 0.61 0.61 0.56 0.46 0.37 0.33 0.31 0.28 0.28 0.30 0.32 0.37 0.40 0.40 0.35 0.29 0.28 0.31 0.33 0.33"}, "peaks_in_eV_(and_Mb)": {"r²SCAN, whole hole": "535.4 (0.99), 544.8 (0.41)", "r²SCAN, half a hole": "536.2 (1.13), 538.7 (1.03), 544.4 (0.51)", "LAK, whole hole": "535.3 (1.07), 544.7 (0.41)"}, "edge_eV": {"r²SCAN, whole hole": 531.79, "r²SCAN, half a hole": 531.87, "LAK, whole hole": 531.75}, "mean_energy_eV": {"r²SCAN, whole hole": 538.29, "r²SCAN, half a hole": 538.6, "LAK, whole hole": 538.24}}, "absorption_with_the_defect": {"cross-section_in_Mb_at_every_0.5_eV_from_528_eV": {"r²SCAN, whole hole": "0.00 0.00 0.00 0.00 0.00 0.03 0.13 0.24 0.33 0.48 0.73 1.09 1.30 1.19 0.88 0.65 0.61 0.72 0.86 0.80 0.65 0.56 0.54 0.49 0.42 0.35 0.33 0.30 0.26 0.23 0.24 0.25 0.26 0.32 0.40 0.42 0.35 0.30 0.32 0.37 0.39", "r²SCAN, half a hole": "0.00 0.00 0.00 0.00 0.01 0.05 0.11 0.17 0.28 0.43 0.61 0.89 1.23 1.39 1.16 0.86 0.76 0.87 1.03 1.03 0.90 0.85 0.79 0.69 0.55 0.46 0.42 0.38 0.32 0.29 0.29 0.28 0.32 0.41 0.47 0.41 0.34 0.34 0.37 0.40 0.41", "LAK, whole hole": "0.00 0.00 0.00 0.00 0.00 0.04 0.14 0.24 0.32 0.46 0.72 1.08 1.33 1.24 0.89 0.65 0.63 0.73 0.80 0.70 0.59 0.53 0.51 0.48 0.41 0.33 0.30 0.28 0.25 0.22 0.23 0.25 0.26 0.31 0.39 0.41 0.36 0.32 0.33 0.37 0.37"}, "peaks_in_eV_(and_Mb)": {"r²SCAN, whole hole": "534.0 (1.31), 537.1 (0.87), 545.3 (0.42)", "r²SCAN, half a hole": "534.4 (1.39), 537.2 (1.05), 545.0 (0.47)", "LAK, whole hole": "534.1 (1.35), 536.9 (0.80), 545.3 (0.41)"}, "edge_eV": {"r²SCAN, whole hole": 531.54, "r²SCAN, half a hole": 531.89, "LAK, whole hole": 531.55}, "mean_energy_eV": {"r²SCAN, whole hole": 538.01, "r²SCAN, half a hole": 538.26, "LAK, whole hole": 537.98}}, "change_from_the_perfect_film_eV": {"edge": {"r²SCAN, whole hole": -0.25, "r²SCAN, half a hole": 0.02, "LAK, whole hole": -0.19}, "mean energy": {"r²SCAN, whole hole": -0.28, "r²SCAN, half a hole": -0.34, "LAK, whole hole": -0.25}}, "run_times": ["r²SCAN ground state, with core levels and field gradients, in VASP, 2 runs (179 to 180 atoms): 965 to 1,030 s each on 16 vCPUs (AMD EPYC).", "r²SCAN single point with a core hole, and its absorption at that density, in VASP, 2 runs (179 to 180 atoms): 3,582 to 6,178 s each on 16 vCPUs (AMD EPYC, Intel Xeon).", "r²SCAN single point with half a core hole, and its absorption at that density, in VASP, 2 runs (179 to 180 atoms): 3,115 to 3,166 s each on 16 vCPUs (AMD EPYC).", "LAK single point with a core hole, and its absorption at that density, in VASP, 2 runs (179 to 180 atoms): 2,370 to 4,282 s each on 16 vCPUs (Intel Xeon).", "LAK ground state, with core levels and field gradients, in VASP, 2 runs (179 to 180 atoms): 857 to 1,027 s each on 16 vCPUs (AMD EPYC)."]}